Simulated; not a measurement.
{"formula": "Na3Li(SO4)2·6H2O", "space_group": "R3c", "property": "relaxed structure and ground state", "method": {"name": "BEEF-vdW", "program": "VASP 6.6.1", "in_general": "The crystal is relaxed with density functional theory in VASP, a plane-wave PAW code, using BEEF-vdW, a nonlocal van der Waals functional that was trained on molecules, solids and surfaces, with spin. DFT starts from a learned potential's guess (PET-MAD or PET-OMat) where that lies near the starting structure, and from the starting structure too where the guess goes far. A few collinear magnetic orders are tried wherever a moment survives, and the relaxation keeps the starting symmetry unless such an order lowers it. All this is at 0 K, for perfectly ordered crystals, without zero-point energy, spin–orbit coupling or a Hubbard U. VASP gives the energies, forces and stresses, and our own optimiser moves the atoms and the cell, with the stress corrected for the finite cutoff."}, "structure": {"cell": {"a": 8.59, "c": 30.803}, "sites": [["Na", "18b", 0.0283, 0.2673, 0], ["Li", "6a", 0, 0, 0.2585], ["H", "18b", -0.0036, 0.3278, 0.8745], ["H", "18b", 0.0427, 0.4369, 0.4581], ["H", "18b", 0.1033, 0.3406, 0.4253], ["H", "18b", 0.1509, 0.4617, 0.2383], ["S", "6a", 0, 0, 0.1484], ["S", "6a", 0, 0, 0.3992], ["O", "6a", 0, 0, 0.1961], ["O", "6a", 0, 0, 0.4476], ["O", "18b", 0.0606, 0.1859, 0.3826], ["O", "18b", 0.1233, 0.4316, 0.2076], ["O", "18b", 0.1476, 0.4304, 0.4487], ["O", "18b", 0.187, 0.4896, 0.2982]], "relaxed_in": "BEEF-vdW", "starting_structure": "a calculated one from the Open Quantum Materials Database", "before_relaxation": {"space_group": "R3c", "cell": {"a": 8.251, "c": 29.656}, "sites": [["Na", "18b", 0.03, 0.2608, 0], ["Li", "6a", 0, 0, 0.2619], ["H", "18b", 0.0055, 0.3261, 0.8746], ["H", "18b", 0.0327, 0.4371, 0.4593], ["H", "18b", 0.0995, 0.3383, 0.4242], ["H", "18b", 0.1503, 0.4543, 0.2407], ["S", "6a", 0, 0, 0.1489], ["S", "6a", 0, 0, 0.3978], ["O", "6a", 0, 0, 0.198], ["O", "6a", 0, 0, 0.4479], ["O", "18b", 0.0655, 0.1936, 0.3806], ["O", "18b", 0.121, 0.4247, 0.2082], ["O", "18b", 0.1422, 0.4257, 0.4503], ["O", "18b", 0.1828, 0.4827, 0.2978]]}}, "values": {"volume_Å3_per_atom": 10.25, "density_g_per_cm3": 1.9, "formation_energy_eV_per_atom": -1.344, "band_gap_eV": 5.06, "least_direct_gap_eV": 5.06, "magnetic_order": "none"}, "notes_on_the_results": {"notes": ["Relaxed Na₃Li(SO₄)₂·6H₂O: space group R3c, 64 atoms in the primitive cell, 10.25 Å³ per atom, 1.90 g/cm³", "Neighbours: Na has 6 O at 2.39 to 2.72 Å [NaO₆ octahedron, uneven bonds, angles 77 to 105°]. Li has 4 O (1 at 1.92 and 3 at 1.99 Å) [LiO₄ tetrahedron]. H1 has 1 O at 0.97 Å, and faces 1 O at 2.03 Å (O–H···O 161°). H2, H3 and H4 have 1 O at 0.97 to 0.98 Å, and face 1 O at 1.77 to 1.93 Å (O–H···O 167 to 173°). S1 and S2 have 4 O at 1.47 to 1.50 Å. O1 has 1 S at 1.47 Å and 1 Li at 1.92 Å. O2 has 1 S at 1.49 Å and 3 Na at 2.72 Å. O3 and O6 have 1 S at 1.50 Å and 1 Na at 2.39 to 2.55 Å. O4 has 2 H at 0.97 and 0.98 Å (104° apart) and 2 Na at 2.42 Å (Na–O–Na 103°). O5 has 2 H at 0.97 and 0.98 Å (105° apart), 1 Li at 1.99 Å and 1 Na at 2.49 Å. The shortest Na–Na distance is 3.78 Å and Na–Li 3.87 Å.", "Formation energy: −1.344 eV per atom, from bcc Na (space group Im-3m), bcc Li (space group Im-3m), H₂ molecules, orthorhombic S₈ (space group Fddd) and O₂ molecules.", "Magnetism: no moments survive from a start with parallel spins.", "Band gap (BEEF-vdW): 5.06 eV, direct, at Γ."]}, "run_times": {"this_calculation": ["The learned potential PET-MAD, first guess at the structure, which DFT may not use (64 atoms): 16 s on 4 vCPUs (Intel Xeon).", "VASP, BEEF-vdW single point, 2 runs (64 atoms): 2.4 min (16 k-points, spin-polarised, light settings) and 4.2 min (36 k-points) on 32 vCPUs (Intel Xeon).", "The learned potential PET-OMat, finite-difference Hessian to precondition DFT's relaxation (64 atoms): 20 s on 4 vCPUs (Intel Xeon).", "VASP, BEEF-vdW relaxation (64 atoms, 16 k-points, 4 steps): 7.9 min on 32 vCPUs (AMD EPYC).", "VASP, BEEF-vdW single point with band energies, 2 runs (64 atoms, 16 k-points): 3.5 min (bands at 4 k-points) and 11 min (bands at 30 k-points) on 32 vCPUs (AMD EPYC).", "Together these used 16 vCPU-hours."]}}